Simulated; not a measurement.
{"formula": "K2Li2NpO4", "space_group": "C2/m", "property": "relaxed structure and formation energy", "method": {"name": "r²SCAN", "program": "dft", "known_error": "On compounds of Pa to Cm in our tests, with or without rVV10, it missed over 50 measured formation enthalpies by 0.07 to 0.08 eV per atom and 147 volumes by 2.2% on average."}, "notes": ["A learned potential took the relaxation's first steps, and DFT finished it. No distortion of lower symmetry was looked for, except any that an order of spins or orbitals brings, so the crystal may be unstable against one.", "The values with spin–orbit coupling rest on a further run, with no atom moved and the spins started along c. All the others leave it out. With Pa to Cm we haven't tested the coupling's effect on the formation energy against measurement, and it can differ much between functionals and between programs.", "The hull is built from a list of measured and predicted phases of these elements, in the same method. Most of those were relaxed by a learned potential and then loosely by DFT, which in a few left the potential's cell as it was.", "In our tests the cohesive energies of Th to Cm missed by up to 1 eV per atom.", "A label such as O1 counts that element's sites, in the structure's order.", "The formation energy is relative to bcc K, bcc Li, α-Np and O₂ molecules.", "Our list of phases has no other structure of this formula, so none was compared.", "A partly filled 5f shell has several states in r²SCAN, and a calculation can end in one that is up to 0.1 eV per atom above the lowest, with another gap and another ranking of the magnetic orders.", "The moments on neptunium are the spins alone, without the orbital moment, which opposes the spin and is usually as large or larger. The real moments on neptunium, and their order, may be quite different, or they may vanish.", "Neptunium has no stable isotope, so this crystal is radioactive.", "Its gap is called direct or indirect in the zone of the magnetic cell, which is twice as large as the crystal's primitive cell and folds its bands. r²SCAN puts the filled 5f levels of neptunium too high and the empty ones too low, so the real gap may be much wider than r²SCAN's, as it was by 1.5 to 2 eV in our tests of three dioxides.", "With spin–orbit coupling a gap in r²SCAN is usually too narrow, so it needn't be nearer the real one than the gap without.", "r²SCAN can choose the wrong magnetic order, or give one to a crystal that really has none."], "structure": {"cell": {"a": 12.398, "b": 3.485, "c": 6.447, "beta": 112.24}, "sites": [["K", "4i", 0.1397, 0, 0.5683], ["Li", "4i", 0.3165, 0, 0.0202], ["Np", "2a", 0, 0, 0], ["O", "4i", 0.1938, 0, 0.1362], ["O", "4i", 0.4824, 0, 0.2153]], "relaxed_in": "r²SCAN", "before_relaxation": {"source": "a calculated one from the Alexandria database", "space_group": "C2/m", "cell": {"a": 12.494, "b": 3.498, "c": 6.543, "beta": 112.4}, "sites": [["K", "4i", 0.1401, 0, 0.5675], ["Li", "4i", 0.318, 0, 0.0202], ["Np", "2a", 0, 0, 0], ["O", "4i", 0.1923, 0, 0.1357], ["O", "4i", 0.4846, 0, 0.2129]]}}, "values": {"formation_energy_eV_per_atom": -2.39, "energy_above_hull_meV_per_atom": 26, "cohesive_energy_eV_per_atom": 4.68, "band_gap_eV": 1.54, "gap_is_direct": false, "least_direct_gap_eV": 1.56, "density_g_per_cm3": 5.06, "volume_Å3_per_atom": 14.33, "magnetic_order": "antiferromagnetic", "kind_of_order_is_decided_in_this_method": true, "net_moment_μB_per_formula_unit": 0.0, "formation_energy_with_spin_orbit_eV_per_atom": -2.39, "band_gap_with_spin_orbit_eV": 1.41, "dimensions_of_bonding": 3, "is_polar": false, "nearest_neighbours_Å": {"Li–O": 1.93, "Np–O": 2.22, "K–O": 2.82}, "neighbours": {"K": "7 O at 2.82 to 3.10 Å and 3 Li (1 at 2.91 and 2 at 3.05 Å) [1 more O at 3.46 Å]", "Li": "4 O (1 at 1.93, 1 at 1.96 and 2 at 1.99 Å) [LiO₄ tetrahedron, angles 100 to 123°]", "Np": "6 O (2 at 2.22 and 4 at 2.29 Å) [NpO₆ octahedron, angles 81 to 99°]", "O1": "3 Li (1 at 1.93 and 2 at 1.99 Å), 1 Np at 2.22 Å and 3 K (2 at 2.82 and 1 at 3.10 Å)", "O2": "1 Li at 1.96 Å, 2 Np at 2.29 Å and 4 K (2 at 2.94 and 2 at 2.98 Å)"}, "shortest_distances_of_other_pairs_Å": {"Li–Li": 2.35, "Li–Np": 2.91, "K–K": 3.24, "K–Np": 3.41, "Np–Np": 3.49}, "lowest_mixture_of_other_formulas": [{"formula": "K2NpO3", "space_group": "C2/c", "share_of_atoms": 0.667, "formation_energy_eV_per_atom": -2.633, "structure_is_by_analogy": true}, {"formula": "Li2O", "space_group": "Fm-3m", "share_of_atoms": 0.333, "formation_energy_eV_per_atom": -1.982, "structure_is_from": "the Materials Project"}], "energy_above_that_mixture_meV_per_atom": 26}, "notes_on_the_results": {"notes": ["Through its 4 O, Li shares edges with 2 Li and 2 Np, and corners with 2 Li (Li–O–Li 122°) and 1 Np. Through its 6 O, Np shares edges with 4 Li and 2 Np, and corners with 2 Li. That count leaves out K."]}, "run_times": {"relaxation_and_ground_state": ["The learned potential PET-OMat, first guess at the structure, which DFT may not use (9 atoms): 10 s on 4 vCPUs (Intel Xeon).", "r²SCAN single point, 12 runs: from 7 s (9 atoms, 48 k-points, light settings) to 2.9 min (18 atoms, 30 k-points, spin-polarised, light settings) on 4 vCPUs (Intel Xeon), summing to 8.3 min.", "r²SCAN single point, 4 runs (spin-polarised): from 10 s (9 atoms, 324 k-points) to 2.2 min (18 atoms, 150 k-points) on 16 vCPUs, summing to 4.0 min.", "r²SCAN relaxation, 2 runs (spin-polarised): 57 s (9 atoms, 80 k-points, 9 steps) and 1.8 min (18 atoms, 48 k-points, 8 steps) on 16 vCPUs (Intel Xeon).", "r²SCAN single point with band energies, 3 runs (18 atoms, spin-polarised): from 34 s (3×3×3 k-mesh, bands at 14 k-points) to 4.2 min (150 k-points, bands at 143 k-points) on 16 vCPUs, summing to 6.8 min.", "r²SCAN+SOC single point with band energies, 2 runs (18 atoms, 3×3×3 k-mesh): 5.6 min (bands at 14 k-points) and 13 min (with a search for the band edges over many further k-points) on 16 vCPUs (Intel Xeon).", "Together these used 9.2 vCPU-hours."]}}